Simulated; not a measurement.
{"formula": "Cu5Mn2O10", "space_group": "P-1", "property": "refractive index and optical absorption", "method": {"name": "r²SCAN+U by independent particles, moved to HSE06's gap, without excitons, local fields, phonons or spin–orbit coupling", "program": "dft", "known_error": "We have no test on magnets, and in our tests on 54 other crystals with direct gaps over 1.2 eV, it missed the refractive index measured below the gap by 3% on average."}, "notes": ["The onsets share the error of HSE06's gap. In our tests on 44 magnetic insulators of 3d metals, HSE06 missed the measured gap, mostly an edge of absorption, by 0.7 eV on average, and was usually too wide.", "The remaining notes are on the crystal's structure and ground state.", "r²SCAN binds monovalent Cu in oxides too weakly against divalent Cu and the metal, by about 0.1 eV for each Cu atom in our test against measurement. So it makes Cu₂O unstable against CuO and Cu, though the real one is stable.", "r²SCAN+U can choose the wrong magnetic order, or give one to a crystal that really has none."], "caution": "Some of these results are doubtful; see the notes after them.", "structure": {"cell": {"a": 5.219, "b": 5.29, "c": 7.739, "alpha": 91.47, "beta": 97.78, "gamma": 110.62}, "sites": [["Cu", "1a", 0, 0, 0], ["Cu", "2i", 0.2418, 0.1246, 0.6447], ["Cu", "2i", 0.4322, 0.7292, 0.9229], ["Mn", "2i", 0.1392, 0.4481, 0.2928], ["O", "2i", 0.1195, 0.1624, 0.3991], ["O", "2i", 0.1624, 0.4936, 0.7413], ["O", "2i", 0.2333, 0.38, 0.0935], ["O", "2i", 0.3075, 0.0328, 0.8842], ["O", "2i", 0.3876, 0.7243, 0.3872]], "relaxed_in": "r²SCAN+U (U = 1.7 eV on Mn)", "starting_structure": "a calculated one from the Open Quantum Materials Database"}, "values": {"refractive_index_at_long_wavelengths": 2.49, "electronic_permittivity": 6.18, "refractive_index_at_589_nm": 2.74, "refractive_index_at_589_nm_by_polarisation": {"at 45° from c": 2.56, "at 38° from b": 2.66, "at 40° from a": 2.98}, "birefringence_at_long_wavelengths": 0.323, "birefringence_at_589_nm": 0.421, "abbe_number": 5.8, "onset_of_direct_absorption_at_1_per_μm_eV": 2.8, "onset_above_band_gap_eV": 0.01, "onset_of_direct_absorption_at_10_per_μm_eV": 2.9, "direct_absorption_at_589_nm_per_μm": 0, "efficiency_of_an_ideal_solar_cell_0.5_μm_thick_by_direct_absorption_percent": 6.9}, "ground_state": {"method": "r²SCAN+U", "program": "dft", "energy_above_hull_meV_per_atom": 162, "magnetic_order": "antiferromagnetic"}, "notes_on_the_results": {"notes": ["Every transition is moved up by 1.93 eV, which makes the least direct gap 2.80 eV, as in HSE06. That is also its band gap, to within 0.02 eV.", "The transition across r²SCAN+U's least direct gap is weak: its Kane energy 2|p|²/m is 0.02 eV, as a mean over polarisations. No transition at that point up to 3.0 eV higher has a mean Kane energy of 1 eV. But absorption is strong just above that gap, so the transition across the least direct gap doesn't describe the edge.", "The polarisations' onsets lie close together: their spread, from where one reaches 1 per μm to where all do, is 0.02 eV.", "Up to 10 eV, the mean ε₂, smoothed, has a peak of 7.0 at 3.4 eV.", "Sunlight (AM1.5G) offers 3.2 mA/cm² above the band gap of 2.79 eV, of which a film 500 nm thick on a mirror, with no reflection at its front, absorbs 3.0. With only the radiative loss of a perfect absorber with that gap, a film's efficiency would be 6.9%. That is as uncertain as the absorption near the edge.", "The shift exceeds the gap that it corrects, so the strength of the absorption near the edge is uncertain. Where that absorption is strong, the index is uncertain too, even at long wavelengths. In a magnet one shift for all transitions is crude, and those within an ion's own shell, which colour many such crystals, are missing.", "The remaining notes are on the crystal's structure and ground state.", "The crystal has moments on Cu, which has no U, and in our tests on such compounds the gap in r²SCAN+U was typically a third of HSE06's."]}, "run_times": {"this_property": ["HSE06 single point with band energies (34 atoms, 24 k-points, bands at 5 k-points, spin-polarised): 84 s on 32 vCPUs (AMD EPYC).", "r²SCAN+U single point with independent-particle optics, 2 runs (34 atoms, 112 k-points, spin-polarised): 2.4 min (1 k-point for the optics, 62 empty bands) and 53 min (111 empty bands) on 16 vCPUs (AMD EPYC).", "Together these used 16 vCPU-hours."]}}